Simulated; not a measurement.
{"formula": "DyCu(TeO3)2Cl", "space_group": "P2_1/c", "property": "orbital make-up of the electronic states", "method": {"name": "r²SCAN+U (U = 3 eV on Cu), with Löwdin's projections of the states", "program": "our DFT code", "known_error": "In our tests on eleven compounds of Cr to Ni, VASP's U, which acts on other orbitals than our DFT code's, gave the d states 1 to 9 points more of the valence edge, in one made the lowest empty state another band's, and moved the d states' centre up by up to 0.4 eV and the anion's p down by up to 0.6 in the five where those were compared, while another choice of orbitals often changes a share by 10 to 60% of itself."}, "notes": ["Our DFT code projects the states on free atoms' orbitals, made orthogonal by Löwdin's method, and our own script averages over energy, so counts and shares are approximate.", "A shell's centre is the mean energy of the middle 80% of its filled states, over all its element's atoms, and its marks are the means around their 10% and 90% points. Its count includes its share of the bonds, so a formally empty shell has one too.", "What a shell has below the lowest energy that is counted, as in the 2s bands of N, O and F, is left out, so its count can be short.", "Energies are from the valence-band top, and states are counted down to −12 eV, or −17 for Te 5s. A shell may have gaps between its marks, so its centre is a mean and needn't be a level. Weight in a distant band can pull a mark far out, and the centre too.", "The U lowers the filled states of the shell that it acts on and raises the empty ones, so these figures depend on its size.", "The shares of the highest filled and the lowest empty state are means over any states that are degenerate with them. Those within 0.3 eV can differ, since a flatter band nearby can outweigh that state.", "The rest of the states lies in shells that aren't named, such as most elements' outer s, or in no orbital, as between the atoms. Most metals' empty p shells aren't projected on, so their neighbours' counts and shares take in part of that weight.", "The d shell of Dy is wide enough to take in part of the neighbours' states, so its weight in the filled states can be too high.", "These states are calculated without spin–orbit coupling, which would split Te 5p.", "The remaining notes are on the crystal's structure and ground state.", "Dy is calculated as trivalent, with its 4f electrons held in the core, so their moment and levels are left out. Its PAW file is pslibrary's, regenerated with an added f projector that was set by agreement with VASP.", "In our tests on ten oxides and oxychlorides of divalent Cu, the gap in r²SCAN with a U missed measured ones by 0.4 eV on average, and was from 1.0 too narrow to 0.4 too wide.", "The ground state leaves out spin–orbit coupling, which may narrow its gap.", "r²SCAN+U can choose the wrong magnetic order, or give one to a crystal that really has none."], "caution": "The crystal's structure or ground state is in some doubt; see the notes after the results.", "structure": {"cell": {"a": 5.392, "b": 14.921, "c": 9.151, "beta": 98.81}, "sites": [["Dy", "4e", 0.2452, 0.0872, 0.4732], ["Cu", "4e", 0.2291, 0.223, 0.1713], ["Te", "4e", 0.2508, 0.6526, 0.7813], ["Te", "4e", 0.2726, 0.5882, 0.2948], ["Cl", "4e", 0.2193, 0.1068, 0.951], ["O", "4e", 0.001, 0.1753, 0.6017], ["O", "4e", 0.0262, 0.6762, 0.225], ["O", "4e", 0.129, 0.5169, 0.1364], ["O", "4e", 0.3763, 0.5449, 0.8725], ["O", "4e", 0.4694, 0.1399, 0.2944], ["O", "4e", 0.4868, 0.2127, 0.5937]], "relaxed_in": "r²SCAN+U (U = 3 eV on Cu)", "starting_structure": "a measured one from the Crystallography Open Database"}, "values": {"filled_shells": {"Dy 5d": {"electrons_per_atom": 1.1, "centre_eV": -3.4, "lower_mark_eV": -5.9, "upper_mark_eV": -1.4}, "Cu 3d": {"electrons_per_atom": 9.2, "centre_eV": -3.3, "lower_mark_eV": -5.4, "upper_mark_eV": -1.3}, "Te 5s": {"electrons_per_atom": 1.4, "centre_eV": -8.24, "lower_mark_eV": -9.9, "upper_mark_eV": -1.1}, "Te 5p": {"electrons_per_atom": 1.9, "centre_eV": -4.22, "lower_mark_eV": -5.7, "upper_mark_eV": -1.4}, "Cl 3p": {"electrons_per_atom": 5.7, "centre_eV": -0.98, "lower_mark_eV": -2.9, "upper_mark_eV": -0.2}, "O 2p": {"electrons_per_atom": 5.0, "centre_eV": -2.79, "lower_mark_eV": -5.8, "upper_mark_eV": -0.8}}, "shares_within_0.3_eV_of_the_valence_band_top_percent": {"O 2p": 40, "Cl 3p": 38, "Cu 3d": 9, "Te 5s": 6, "Te 5p": 5, "Dy 5d": 1, "the rest": 2}, "shares_within_0.3_eV_of_the_conduction_band_bottom_percent": {"Cu 3d": 65, "O 2p": 25, "Te 5p": 3, "Dy 5d": 1, "the rest": 6}, "shares_of_the_highest_filled_state_percent": {"Cl 3p": 45, "O 2p": 34, "Te 5s": 9, "Te 5p": 7, "Cu 3d": 3, "Dy 5d": 1, "the rest": 1}, "shares_of_the_lowest_empty_state_percent": {"Cu 3d": 65, "O 2p": 25, "Te 5p": 3, "Dy 5d": 1, "the rest": 6}}, "ground_state": {"method": "r²SCAN+U", "program": "our DFT code", "energy_above_hull_meV_per_atom": 0, "magnetic_order_without_4f_moments": "antiferromagnetic"}, "notes_on_the_results": {"notes": ["The remaining notes are on the crystal's structure and ground state.", "The electrons with a U may settle in several states, and this is the lowest that a search found in this cell."]}, "run_times": {"this_property": ["Our DFT code, r²SCAN+U single point with density of states (88 atoms, 3×3×3 k-mesh, 144-point k-mesh for the density of states, spin-polarised): 20 min on 16 vCPUs (AMD EPYC)."]}}